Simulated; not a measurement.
{"subject": "Diffusion of one Pt adatom at a B step (with a triangular microfacet) of Cu(111)", "series": ["Adatoms at a B step (with a triangular microfacet) of Cu(111), in which the adatom changes", "Pt adatoms at a B step (with a triangular microfacet) of metals' close-packed faces, in which the substrate's metal changes"], "substrate": "The cell has Cu₉₆ and one adatom, in 10.07 × 11.81 Å at 90°, and is 24.2 Å high. It was cut from the fcc crystal (a = 3.561 Å in r²SCAN+rVV10), with close-packed rows along x, and its lowest 48 atoms are held. The slab is the vicinal (3 3 2) face, whose straight steps have no kinks and lie only five or six rows apart. The clean slab was relaxed in each semilocal method, also from one random shake, which found nothing lower by over 0.02 eV. No other reconstruction was tried, whatever the real face does.", "method": {"r²SCAN+rVV10": "Plane-wave PAW in the DFT code, with a cutoff of 570 eV (the middle of a smooth one), 3 × 3 k-points centred on Γ, Gaussian smearing of 0.15 eV extrapolated to zero, and a dipole correction. Sites and saddles were run without spin, unless a test of each found a lower magnetic state. Each site and saddle is converged to 0.03 eV/Å on DFT's own forces, and each saddle's DFT curvature along its path is negative or nearly zero, unless a doubt says otherwise. Forces had an SCF tolerance of 1e-6 eV an atom, which is looser than the default. Each energy had the default, and the program's search for lower electronic states.", "PBEsol": "Converged in the same way at its own lattice constant (+0.1%), with a cutoff of 420 eV. Its points began at r²SCAN+rVV10's, and it had no search of its own for other sites or paths.", "RPBE": "Converged in the same way at its own lattice constant (+3.2%), with a cutoff of 420 eV. Its points began at r²SCAN+rVV10's, and it had no search of its own for other sites or paths.", "search": "The learned potential PET-MAD-S v1.6.0, corrected to this case's 28 r²SCAN+rVV10 points, proposed the structures. From 17 unlike places it found 6 sites and traced 5 paths between sites, and 2 exchanges with one surface atom, of which DFT followed the lowest if it came within about 0.6 eV of the hops. Every energy here is DFT's, but which sites a saddle joins, and the stability of each point in other directions, rest on that corrected potential.", "left_out": "The energies have no zero-point or thermal part, and no spin–orbit coupling. The cell is neutral, and the surface has no defects but those named."}, "known_errors": ["Against 5 measured barriers along steps, r²SCAN+rVV10's median error is 35% (0.27 eV), and against 10 measured Ehrlich–Schwoebel barriers it is 0.15 eV (120% of their mean size), with 0.68 eV the worst. PBEsol's are 39% and 136%, and RPBE's 30% and 98%. Always guessing the median measured value would err by 18% and 0.05 eV (44%), so both miss our marks. It was noticed afterwards that one measured descent probably counts from a trap at the step's brink. Counted so, r²SCAN+rVV10's median error falls to 0.10 eV (85%), which still misses. Real steps have kinks, at which descent can be easier. On flat faces, mostly of metals, r²SCAN+rVV10's barriers have a median error of 26% against 87 measurements, which misses our mark of 20%.", "Against 26 measured adsorption energies of metal atoms, nearly all on metals, r²SCAN+rVV10's median error is 26% (0.53 eV; always guessing the measured median gives 15%), and it binds too strongly in 21. That misses our mark of 10%.", "A harder search from other starts, begun on another potential, was made for 7 random cases of this sort (1 slower one had not ended, and may do worse). It changed none of 27 barriers by over 0.03 eV, and 1 more had a value in only one of the searches. Rearranged structures are only met by chance, and it met one over 0.1 eV below the usual search's lowest in none of those cases.", "In 4 random cases at steps, one more layer with a finer k-mesh and more vacuum changed barriers by a mean of 0.02 eV (4% of their mean size) and at most 0.05 eV, and adsorption energies by a mean of 0.01 eV (1% or less of their mean size) and at most 0.01 eV. It changed one case's Ehrlich–Schwoebel barriers by more, from +0.09 to -0.06 eV by a hop, and from -0.07 to -0.16 by exchange. Wider terraces weren't tried. "], "meanings": "An adsorption energy is from the clean slab and the free atom, and is negative where the atom binds. The terrace's hop runs along the step, between the first and second rows behind the edge's own. A barrier for descending counts from the lowest site at the brink, or from the terrace's if the brink has none. An Ehrlich–Schwoebel barrier is the descent's saddle less that of the terrace's hop. In an exchange the adatom takes the place of an atom of the edge, and pushes it out to the step's foot. Exchange on the terrace and along the foot isn't covered, though on some (100) faces it is the terrace's easier move.", "doubts": ["Some of these results are doubtful; see the notes after them."], "energies_eV": {"barrier for hopping on the terrace": {"r²SCAN+rVV10": 0.044, "RPBE": 0.035}, "barrier for hopping along the step's foot": {"r²SCAN+rVV10": 0.547, "PBEsol": 0.55, "RPBE": 0.481}, "barrier for descending by a hop": {"r²SCAN+rVV10": 0.995, "PBEsol": 0.988, "RPBE": 0.804}, "Ehrlich–Schwoebel barrier, by a hop": {"r²SCAN+rVV10": 0.832, "PBEsol": 0.811, "RPBE": 0.64}, "barrier for descending by exchange": {"r²SCAN+rVV10": 0.019, "PBEsol": 0.024, "RPBE": 0.031}, "Ehrlich–Schwoebel barrier, by exchange": {"r²SCAN+rVV10": -0.144, "PBEsol": -0.153, "RPBE": -0.133}, "energy at the step's foot, from the terrace": {"r²SCAN+rVV10": -1.106, "RPBE": -0.843}, "adsorption energy at the step's foot": {"r²SCAN+rVV10": -5.875, "PBEsol": -6.057, "RPBE": -4.701}, "adsorption energy in the rearranged structure": {"r²SCAN+rVV10": -6.368}}, "not_found": ["The barrier for hopping on the terrace isn't given in PBEsol, as it only repeated the leading method's site, and has a lower one of its own.", "The energy at the step's foot from the terrace isn't given in PBEsol, as its search lost a lower site."], "agreement_between_methods": ["The barrier for hopping along the step's foot spans 0.069 eV among these 3 methods, or 13% of their mean size.", "The adsorption energy at the step's foot spans 1.356 eV among these 3 methods, or 24% of their mean size.", "Of descent by a hop and descent by exchange, descent by exchange is lower in r²SCAN+rVV10, PBEsol and RPBE.", "They agree on the sign of each energy that more than one of them gives."], "rates_per_second": {"about": "At 25, 100, 250 and 400 °C, for crossing one copy of that saddle from the site that its barrier counts from, by transition-state theory with no tunnelling or recrossing. Every method takes r²SCAN+rVV10's prefactors, which treat the adatom alone, on a held slab, as a quantum harmonic oscillator. The prefactors haven't been checked against measurements, and an error of 0.1 eV in a barrier changes a rate 49-fold at 25 °C and 5.6-fold at 400 °C.", "hopping on the terrace": {"prefactor": "1.3e12, 1.3e12, 1.3e12, 1.3e12 (from vibrations of 1.1, 2.7 and 4.4 THz at the site, and 2.4 and 4.3 THz across the saddle)", "note": "The barrier is under 3 kT from 25 °C in r²SCAN+rVV10 and RPBE. The motion is then no longer by separate hops, and the rate is only a scale.", "r²SCAN+rVV10": "2.3e11, 3.2e11, 4.7e11, 5.9e11", "RPBE": "3.2e11, 4.2e11, 5.8e11, 6.9e11", "fastest_over_slowest": "1.4, 1.3, 1.2, 1.2"}, "hopping along the step's foot": {"prefactor": "1.8e12, 1.8e12, 1.8e12, 1.8e12 (from vibrations of 2.1, 3.2 and 3.8 THz at the site, and 3.7 and 3.9 THz across the saddle)", "r²SCAN+rVV10": "1.0e3, 7.3e4, 9.6e6, 1.4e8", "PBEsol": "9.0e2, 6.7e4, 9.0e6, 1.4e8", "RPBE": "1.3e4, 5.7e5, 4.1e7, 4.5e8", "fastest_over_slowest": "15, 8.5, 4.6, 3.3"}, "descending by a hop": {"prefactor": "1.4e12, 1.4e12, 1.4e12, 1.4e12 (from vibrations of 1.4, 2.9 and 4.3 THz at the site, and 3.0 and 4.2 THz across the saddle)", "r²SCAN+rVV10": "2.1e-5, 5.1e-2, 3.6e2, 5.0e4", "PBEsol": "2.8e-5, 6.3e-2, 4.2e2, 5.6e4", "RPBE": "3.6e-2, 1.9e1, 2.5e4, 1.3e6", "fastest_over_slowest": "1.7e3, 3.8e2, 69, 27"}, "descending by exchange": {"prefactor": "1.3e12, 1.3e12, 1.3e12, 1.3e12 (assumed to be that for hopping on the terrace, so these rates may be tenfold off or more)", "note": "The barrier is under 3 kT from 25 °C in r²SCAN+rVV10, PBEsol and RPBE. The motion is then no longer by separate hops, and the rate is only a scale.", "r²SCAN+rVV10": "6.0e11, 7.0e11, 8.3e11, 9.1e11", "PBEsol": "5.0e11, 6.0e11, 7.4e11, 8.3e11", "RPBE": "3.8e11, 4.8e11, 6.3e11, 7.4e11", "fastest_over_slowest": "1.6, 1.5, 1.3, 1.2"}}, "sites_and_saddles_in_r²SCAN+rVV10": {"terrace site": {"nearest_neighbours_A": "2 Cu at 2.37, 1 Cu at 2.58, 1 Cu at 2.77", "distance_beyond_the_edge's_row_A": -4.45, "height_over_the_edge's_row_A": 1.89, "most_displaced_atom_of_the_slab": "Cu, by 0.20 Å", "adatom's_Bader_charge_e": -0.5, "adatom's_Hirshfeld_moment_muB": 0.0, "change_in_the_work_function_eV": -0.06, "atoms_around_the_adatom_A": "Pt 0.00 0.00 0.00; Cu -1.40 0.50 -1.84; Cu 1.40 0.50 -1.84; Cu 0.00 -1.63 -2.00; Cu 0.00 2.47 -1.25; Cu -2.53 -1.68 -2.12; Cu 2.54 -1.68 -2.12; Cu -2.54 2.61 -1.39; Cu 2.55 2.61 -1.39; Cu 0.00 1.55 -3.64"}, "saddle on the terrace": {"energy_over_the_terrace_site_eV": 0.044, "nearest_neighbours_A": "1 Cu at 2.38, 1 Cu at 2.39, 1 Cu at 2.46", "distance_beyond_the_edge's_row_A": -3.45, "height_over_the_edge's_row_A": 1.93, "most_displaced_atom_of_the_slab": "Cu, by 0.12 Å", "adatom's_Bader_charge_e": -0.49, "adatom's_Hirshfeld_moment_muB": 0.0, "change_in_the_work_function_eV": -0.05, "adatom's_rough_share_of_the_motion_along_the_path": 0.68, "atoms_around_the_adatom_A": "Pt 0.00 0.00 0.00; Cu -1.12 -0.56 -2.03; Cu 0.26 1.74 -1.62; Cu 1.48 -0.51 -1.90; Cu -2.25 1.59 -1.52; Cu 0.21 -2.65 -2.31; Cu 2.75 1.64 -1.58; Cu 0.21 0.58 -3.85; Cu -3.59 -0.51 -1.98; Cu -1.04 3.79 -1.30"}, "site at the brink": {"energy_over_the_terrace_site_eV": -0.119, "nearest_neighbours_A": "2 Cu at 2.37, 1 Cu at 2.59, 1 Cu at 2.64", "distance_beyond_the_edge's_row_A": -0.9, "height_over_the_edge's_row_A": 1.8, "most_displaced_atom_of_the_slab": "Cu, by 0.35 Å", "adatom's_Bader_charge_e": -0.53, "adatom's_Hirshfeld_moment_muB": 0.0, "change_in_the_work_function_eV": 0.0, "atoms_around_the_adatom_A": "Pt 0.00 0.00 0.00; Cu 0.73 1.53 -1.65; Cu -0.72 -1.04 -2.01; Cu -1.78 1.13 -1.51; Cu 1.77 -0.84 -1.77; Cu 3.17 1.25 -1.61; Cu -3.19 -0.93 -1.92; Cu 0.60 0.23 -3.79; Cu 0.60 -3.07 -2.30"}, "saddle of the descent by a hop": {"energy_over_the_terrace_site_eV": 0.876, "nearest_neighbours_A": "2 Cu at 2.32", "distance_beyond_the_edge's_row_A": 0.97, "height_over_the_edge's_row_A": 1.58, "most_displaced_atom_of_the_slab": "Cu, by 0.14 Å", "adatom's_Bader_charge_e": -0.47, "adatom's_Hirshfeld_moment_muB": 0.0, "change_in_the_work_function_eV": 0.15, "adatom's_rough_share_of_the_motion_along_the_path": 0.94, "atoms_around_the_adatom_A": "Pt 0.00 0.00 0.00; Cu -1.40 -0.67 -1.72; Cu 1.40 -0.67 -1.72; Cu 0.00 -2.74 -1.97; Cu 0.00 0.50 -3.43; Cu -3.81 -0.68 -1.73; Cu 3.81 -0.68 -1.73; Cu 1.26 2.62 -3.11; Cu -1.26 2.62 -3.11"}, "saddle of the descent by exchange": {"energy_over_the_terrace_site_eV": -0.1, "nearest_neighbours_A": "1 Cu at 2.37, 1 Cu at 2.39, 1 Cu at 2.56, 1 Cu at 2.61", "distance_beyond_the_edge's_row_A": -0.82, "height_over_the_edge's_row_A": 1.71, "most_displaced_atom_of_the_slab": "Cu, by 0.62 Å", "adatom's_Bader_charge_e": -0.54, "adatom's_Hirshfeld_moment_muB": 0.0, "change_in_the_work_function_eV": 0.01, "adatom's_rough_share_of_the_motion_along_the_path": 0.25, "atoms_around_the_adatom_A": "Pt 0.00 0.00 0.00; Cu -0.58 1.71 -1.54; Cu 0.87 -1.15 -1.90; Cu -1.63 -0.94 -1.73; Cu 1.90 1.04 -1.45; Cu -2.99 1.15 -1.54; Cu -0.45 0.15 -3.68; Cu -0.46 -3.17 -2.22; Cu 3.34 -1.03 -1.85; Cu 0.82 2.30 -3.36"}, "site at the step's foot": {"energy_over_the_terrace_site_eV": -1.106, "nearest_neighbours_A": "1 Cu at 2.46, 2 Cu at 2.50, 2 Cu at 2.51", "distance_beyond_the_edge's_row_A": 2.19, "height_over_the_edge's_row_A": 0.03, "most_displaced_atom_of_the_slab": "Cu, by 0.11 Å", "adatom's_Bader_charge_e": -0.57, "adatom's_Hirshfeld_moment_muB": 0.0, "change_in_the_work_function_eV": 0.07, "atoms_around_the_adatom_A": "Pt 0.00 0.00 0.00; Cu 0.00 -1.01 -2.25; Cu 1.29 1.18 -1.79; Cu -1.29 1.18 -1.79; Cu 1.27 -2.13 -0.36; Cu -1.27 -2.13 -0.36; Cu 2.52 -0.96 -2.16; Cu -2.53 -0.96 -2.16; Cu 0.00 3.29 -1.42"}, "saddle along the step's foot": {"energy_over_the_terrace_site_eV": -0.558, "nearest_neighbours_A": "2 Cu at 2.37, 2 Cu at 2.60", "distance_beyond_the_edge's_row_A": 2.13, "height_over_the_edge's_row_A": 0.02, "most_displaced_atom_of_the_slab": "Cu, by 0.26 Å", "adatom's_Bader_charge_e": -0.54, "adatom's_Hirshfeld_moment_muB": 0.0, "change_in_the_work_function_eV": 0.05, "adatom's_rough_share_of_the_motion_along_the_path": 0.86, "atoms_around_the_adatom_A": "Pt 0.00 0.00 0.00; Cu 0.00 -2.35 -0.31; Cu 0.00 1.35 -1.95; Cu 1.24 -0.91 -2.10; Cu -1.24 -0.91 -2.10; Cu -2.47 -2.07 -0.33; Cu 2.48 -2.07 -0.33; Cu 2.50 1.20 -1.72; Cu -2.50 1.20 -1.72; Cu 1.28 3.36 -1.42; Cu -1.28 3.36 -1.42; Cu 0.00 -3.13 -2.58; Cu 0.00 0.11 -4.08"}, "rearranged structure": {"energy_over_the_terrace_site_eV": -1.599, "nearest_neighbours_A": "1 Cu at 2.52, 2 Cu at 2.53, 2 Cu at 2.54, 2 Cu at 2.55, 1 Cu at 2.57", "distance_beyond_the_edge's_row_A": 0.06, "height_over_the_edge's_row_A": 0.09, "most_displaced_atom_of_the_slab": "Cu, by 2.57 Å, with its neighbours 1 Cu at 2.39, 1 Cu at 2.41, 1 Cu at 2.44, 1 Cu at 2.51, 1 Pt at 2.52 Å", "adatom's_Bader_charge_e": -0.68, "adatom's_Hirshfeld_moment_muB": 0.0, "change_in_the_work_function_eV": 0.04, "atoms_around_the_adatom_A": "Pt 0.00 0.00 0.00; Cu -1.31 2.14 0.24; Cu 0.00 -1.06 -2.30; Cu 2.53 -0.04 -0.07; Cu 1.27 1.16 -1.86; Cu -1.27 -2.17 -0.38; Cu 1.26 -2.18 -0.38; Cu -2.55 -0.02 -0.04; Cu -1.28 1.13 -1.92; Cu 2.51 -1.04 -2.28; Cu -2.53 -1.05 -2.28; Cu 0.00 3.28 -1.48"}}, "clean_surface": {"work_function_eV": {"r²SCAN+rVV10": 4.74, "PBEsol": 4.77, "RPBE": 4.43}}, "free_atom": {"moment_muB": {"r²SCAN+rVV10": 2.0, "PBEsol": 2.0, "RPBE": 2.0}, "has_fractional_occupations_in": ["PBEsol"]}, "notes_on_the_results": {"doubts": ["The search met a structure in which the atom has gone beneath the surface, or displaced or reacted with its atoms, and which is 0.49 eV lower in r²SCAN+rVV10. So any barriers are those of a metastable adatom. In r²SCAN+rVV10 that structure is the exchange's end."]}, "run_times": ["r²SCAN+rVV10 relaxation of a bulk metal in the DFT code (1 atoms): 8 s on 8 vCPUs (AMD EPYC).", "r²SCAN+rVV10 relaxation of a clean slab (96 atoms): 491 s on 16 vCPUs (AMD EPYC).", "search for sites and paths on the learned potential PET-MAD-S v1.6.0 (97 atoms): 434 s on 8 vCPUs (AMD EPYC).", "r²SCAN+rVV10 single points that steer the search in the DFT code, 7 runs (97 atoms): 178 to 1,352 s each on 16 vCPUs (AMD EPYC, Intel Xeon).", "search for sites and paths on the learned potential PET-MAD-S v1.6.0, corrected to the DFT points so far, 5 runs (97 atoms): 279 to 661 s each on 8 vCPUs (AMD EPYC).", "r²SCAN+rVV10 points that settle a minimum, and its search for lower states, in the DFT code, 5 runs (97 atoms): 1,188 to 2,227 s each on 16 vCPUs (AMD EPYC, AMD EPYC 9755, Intel Xeon).", "r²SCAN+rVV10 points that settle a saddle, and its search for lower states, in the DFT code, 5 runs (97 atoms): 1,389 to 3,315 s each on 16 vCPUs (AMD EPYC, AMD EPYC 9755, Intel Xeon).", "r²SCAN+rVV10 single point of a clean slab, with the search for lower states, in the DFT code (96 atoms): 861 s on 16 vCPUs (AMD EPYC).", "r²SCAN+rVV10 states of a free atom in the DFT code (1 atoms): 323 s on 8 vCPUs (AMD EPYC).", "r²SCAN+rVV10 single points for the adatom's vibrations in the DFT code, 6 runs (97 atoms): 567 to 1,541 s each on 16 vCPUs (AMD EPYC, Intel Xeon).", "PBEsol relaxation of a bulk metal in the DFT code (1 atoms): 7 s on 8 vCPUs (AMD EPYC).", "PBEsol relaxation of a clean slab, 2 runs (96 atoms): 31 to 380 s each on 16 vCPUs (AMD EPYC).", "PBEsol single point of a clean slab, with the search for lower states, in the DFT code (96 atoms): 314 s on 16 vCPUs (AMD EPYC).", "PBEsol states of a free atom in the DFT code (1 atoms): 16 s on 8 vCPUs (AMD EPYC).", "PBEsol points that settle a minimum, and its search for lower states, in the DFT code, 3 runs (97 atoms): 558 to 733 s each on 16 vCPUs (Intel Xeon).", "PBEsol points that settle a saddle, and its search for lower states, in the DFT code, 5 runs (97 atoms): 365 to 1,633 s each on 16 vCPUs (AMD EPYC, Intel Xeon).", "RPBE relaxation of a bulk metal in the DFT code (1 atoms): 6 s on 8 vCPUs (AMD EPYC).", "RPBE relaxation of a clean slab, 2 runs (96 atoms): 41 to 372 s each on 16 vCPUs (AMD EPYC).", "RPBE single point of a clean slab, with the search for lower states, in the DFT code (96 atoms): 398 s on 16 vCPUs (AMD EPYC).", "RPBE states of a free atom in the DFT code (1 atoms): 24 s on 8 vCPUs (AMD EPYC).", "RPBE points that settle a minimum, and its search for lower states, in the DFT code, 3 runs (97 atoms): 415 to 722 s each on 16 vCPUs (AMD EPYC, Intel Xeon).", "RPBE points that settle a saddle, and its search for lower states, in the DFT code, 5 runs (97 atoms): 415 to 1,420 s each on 16 vCPUs (AMD EPYC, Intel Xeon)."]}